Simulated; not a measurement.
{"formula": "Ac2AgIrO8", "space_group": "P-1", "property": "relaxed structure and formation energy", "method": {"name": "r²SCAN", "program": "dft", "known_error": "On oxides and halides in our tests, it missed measured formation enthalpies by 0.07 eV per atom and volumes by 1% on average."}, "notes": ["A learned potential took the relaxation's first steps, and DFT finished it. No distortion of lower symmetry was looked for, except any that an order of spins or orbitals brings, so the crystal may be unstable against one.", "The values with spin–orbit coupling rest on a further run, with no atom moved and the spins started along c. All the others leave it out.", "The hull is built from a list of measured and predicted phases of these elements, in the same method. Most of those were relaxed by a learned potential and then loosely by DFT, which in a few left the potential's cell as it was.", "In our tests the cohesive energies of 22 transition metals missed by 0.4 eV per atom on average, and a compound carries its elements' errors in proportion.", "A label such as O1 counts that element's sites, in the structure's order.", "The formation energy is relative to fcc Ag, fcc Ac, fcc Ir and O₂ molecules.", "Our list of phases has no other structure of this formula, so none was compared.", "Actinium has no stable isotope, so this crystal is radioactive.", "Without a U, r²SCAN can turn an insulating oxide or halide with moments into a metal.", "The magnetic orders were compared without spin–orbit coupling, which is strong on Ir, and can change which is lowest.", "r²SCAN can give a metal moments that are too large, or that the real one lacks, and can choose the wrong order."], "caution": "Some of these results are doubtful; see the notes after them.", "structure": {"cell": {"a": 4.404, "b": 5.428, "c": 7.209, "alpha": 84.51, "beta": 87.71, "gamma": 84.33}, "sites": [["Ag", "1a", 0, 0, 0], ["Ac", "2i", 0.3015, 0.485, 0.7546], ["Ir", "1b", 0, 0, 0.5], ["O", "2i", 0.2086, 0.0112, 0.7419], ["O", "2i", 0.2123, 0.2491, 0.3769], ["O", "2i", 0.2183, 0.6626, 0.0613], ["O", "2i", 0.2952, 0.7526, 0.4388]], "relaxed_in": "r²SCAN", "before_relaxation": {"source": "a calculated one from the Alexandria database", "space_group": "P-1", "cell": {"a": 4.393, "b": 5.491, "c": 7.299, "alpha": 84.57, "beta": 87.89, "gamma": 84.29}, "sites": [["Ag", "1a", 0, 0, 0], ["Ac", "2i", 0.3028, 0.4885, 0.7547], ["Ir", "1b", 0, 0, 0.5], ["O", "2i", 0.2089, 0.0167, 0.7366], ["O", "2i", 0.2124, 0.2572, 0.3772], ["O", "2i", 0.2222, 0.6584, 0.061], ["O", "2i", 0.3017, 0.7536, 0.4399]]}}, "values": {"formation_energy_eV_per_atom": -1.82, "energy_above_hull_meV_per_atom": 72, "cohesive_energy_eV_per_atom": 5.13, "band_gap_eV": 0.0, "states_at_fermi_level_per_eV_per_atom": 0.08, "unenhanced_sommerfeld_coefficient_mJ_per_K2_per_mol_of_atoms": 0.19, "density_g_per_cm3": 8.59, "volume_Å3_per_atom": 14.22, "magnetic_order": "antiferromagnetic", "kind_of_order_is_decided_in_this_method": true, "net_moment_μB_per_formula_unit": 0.0, "formation_energy_with_spin_orbit_eV_per_atom": -1.826, "band_gap_with_spin_orbit_eV": 0.0, "states_at_fermi_level_with_spin_orbit_per_eV_per_atom": 0.1, "dimensions_of_bonding": 3, "is_polar": false, "nearest_neighbours_Å": {"Ir–O": 1.85, "Ag–O": 2.0, "Ac–O": 2.5}, "neighbours": {"Ag": "4 O (2 at 2.00 and 2 at 2.04 Å) [AgO₄ square]", "Ac": "9 O at 2.50 to 2.84 Å [1 more O at 3.17 Å]", "Ir": "6 O (2 at 1.85, 2 at 1.86 and 2 at 2.01 Å) [IrO₆ octahedron, angles 87 to 93°]", "O1": "1 Ir at 2.01 Å, 1 Ag at 2.04 Å (Ir–O–Ag 126°) and 2 Ac at 2.65 and 2.84 Å", "O2 and O4": "1 Ir at 1.85 to 1.86 Å and 2 Ac at 2.54 to 2.78 Å", "O3": "1 Ag at 2.00 Å and 3 Ac (1 at 2.50, 1 at 2.56 and 1 at 2.75 Å)"}, "shortest_distances_of_other_pairs_Å": {"Ac–Ir": 3.38, "Ag–Ac": 3.38, "Ag–Ir": 3.6, "Ac–Ac": 4.0}, "lowest_mixture_of_other_formulas": [{"formula": "Ac2IrO6", "space_group": "P2_1/c", "share_of_atoms": 0.6, "formation_energy_eV_per_atom": -2.481, "structure_is_from": "Alexandria"}, {"formula": "AcAg2O4", "space_group": "C2/c", "share_of_atoms": 0.233, "formation_energy_eV_per_atom": -1.485, "structure_is_by_analogy": true}, {"formula": "Ag2Ir2O7", "space_group": "Fd-3m", "share_of_atoms": 0.092, "formation_energy_eV_per_atom": -0.6, "structure_is_from": "Alexandria"}, {"formula": "O2", "space_group": "C2/m", "share_of_atoms": 0.075, "formation_energy_eV_per_atom": -0.028, "structure_is_from": "the Materials Project"}], "energy_above_that_mixture_meV_per_atom": 72}, "notes_on_the_results": {"notes": ["The states at the Fermi level are averaged over about 0.1 eV. Its bands overlap so little that this average may be what gives it most of them, so they and the Sommerfeld coefficient are only rough.", "Through its 4 O, Ag shares edges with 4 Ac, and corners with 2 Ac and 2 Ir. Through its 9 O, Ac shares a face with 1 Ir, edges with 2 Ag and 5 Ac, and corners with 1 Ag, 2 Ac and 3 Ir. Through its 6 O, Ir shares faces with 2 Ac, and corners with 2 Ag and 6 Ac.", "Any gap is under 0.05 eV, as the valence and conduction bands touch or nearly do.", "With spin–orbit coupling any gap is at most 0.05 eV."]}, "run_times": {"relaxation_and_ground_state": ["The learned potential PET-MAD, first guess at the structure, which DFT may not use (12 atoms): 12 s on 4 vCPUs (AMD EPYC).", "r²SCAN single point, 2 runs (12 atoms): 42 s (112 k-points, light settings) and 93 s (64 k-points, spin-polarised) on 4 vCPUs (Intel Xeon).", "r²SCAN single point, 19 runs (spin-polarised): from 16 s (12 atoms, 112 k-points, light settings) to 4.5 min (24 atoms, 288 k-points) on 16 vCPUs, summing to 20 min.", "r²SCAN relaxation, 3 runs (spin-polarised): from 4.7 min (24 atoms, 120 k-points, 9 steps) to 11 min (24 atoms, 140 k-points, 11 steps) on 16 vCPUs, summing to 24 min.", "r²SCAN single point with band energies, 2 runs (24 atoms, 288 k-points, spin-polarised): 2.5 min (bands at 30 k-points) and 4.7 min (bands at 371 k-points) on 16 vCPUs (Intel Xeon).", "r²SCAN single point with density of states (24 atoms, 72 k-points, 576-point k-mesh for the density of states, spin-polarised): 2.6 min on 16 vCPUs (Intel Xeon).", "r²SCAN+SOC single point with density of states (24 atoms, 72 k-points, 576-point k-mesh for the density of states): 37 min on 16 vCPUs (Intel Xeon).", "r²SCAN+SOC single point with band energies (24 atoms, 72 k-points, bands at 15 k-points): 13 min on 16 vCPUs (Intel Xeon).", "Together these used 28 vCPU-hours."]}}